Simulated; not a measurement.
{"film": "amorphous In–Zn oxide (In:Zn = 1:1)", "defect": "two H in an oxygen vacancy", "series": "Pairs of H in oxygen vacancies in amorphous In–Zn oxide (In:Zn = 1:1), from site to site", "method": "Plane-wave PAW DFT in our DFT code, at the one k-point (¼, ¼, ¼) and at the film's own fixed lattice. r²SCAN found the structures, with the middle of a smooth cutoff at 330 eV in the searches and then at 540 eV. HSE06, DD-PBE0 and HISS are single points at those structures, at 510 eV. DD-PBE0 has 1/ε∞ = 0.248 of exact exchange, by the film's calculated ε∞, and HISS is a double range-separated hybrid. An even number of electrons was relaxed without spin, and then tested for a lower magnetic state in r²SCAN, but in the hybrids only at saddles with a narrow gap. \"HSE06, relaxed\" is no single point, but has each structure converged again in HSE06. At each charge DFT relaxed starting structures about the site, and for a full shell that stayed there a learned potential proposed more. The lowest form at the site was taken, which needn't be the lowest in the cell. Where hops were searched, it then settled, step by step, into any lower minimum that it reaches with its electrons kept, either over less than 0.2 eV or, if that minimum is no hop away, by a way no higher than its lowest hop. Values are for the settled form unless they say otherwise. At charge 0 only forms with both H on metals were searched, and others may lie lower. At +2, which was searched less widely, the pair is H₂, or one H on metal with a hydroxyl near it. A formation energy has the Fermi level at the conduction edge, counts O from ½O₂ and H from ½H₂ at rest, and has Kumagai and Oba's correction for a charge's images. A level (q/q′) is the Fermi level at which those charges tie. Levels are counted from the same method's conduction edge in the perfect cell, with its atoms at rest, so a negative one is in the gap and a positive one in the band. That edge is at Γ, from a 2×2×2 mesh. Electrons that spread over more than a quarter of the atoms are the band's, and give no value. Atoms' shares and charges, lengths and harmonic wavenumbers are r²SCAN's. A free energy adds the ideal gas and three modes for each atom that comes or goes, and no other change in the film's vibrations or edges. To see whether the glass itself had relaxed, each full shell's form was undone, with any missing O put back in the best of up to 25 holes. A form one hop away wasn't, and may include such a gain. It's the end of one of the lowest few hops, and others may end lower. In, Ga and Zn count as bonded to O within 2.65, 2.35 and 2.5 Å, and to H within 2.45, 2.2 and 2.25. A bond to O is broken or made if it passes that by 0.15 Å on both sides. Coordinates are in Å from the O, the vacant site, the H or the middle of two H.", "film's_making": "The film is modelled by 7 cubic, periodic and stoichiometric cells of 162 atoms, with no surface and no hydrogen of their own. A learned potential cooled each from a melt, at 10 K/ps from 1,900 to 700 K, at no pressure. 5 more of this film's cells were dropped for beginning to crystallise. r²SCAN relaxed the cells to zero pressure, though a cube keeps a shear stress of about 1 GPa, and aged them: it put a vacancy (neutral, and +2) or a proton at each O, or a hydride beside each metal atom, relaxed, undid that and relaxed again, and kept any form that was over 0.04 eV lower with no O–O or metal–metal bond. A wider search can still find lower ones. A sputtered or ALD film isn't made so, and its structure may differ.", "known_errors": "At 34 sites r²SCAN's search was repeated with twice the effort and another seed. Of their 60 forms, 49 kept their energy within 0.05 eV. Seven came out lower, by up to 0.4 eV (about 30% of r²SCAN's gap), and four higher, by up to 0.75. Forms in five compositions were relaxed again in cells eight times as large, in r²SCAN at the lower cutoff and with no new search. Some bare vacancies then gave their electrons to the band, and fell by 0.4 to 1.5 eV (30% of r²SCAN's gap or more), so the small cell can hold forms that a film wouldn't. They were all three neutral ones whose filled level lay within 0.3 eV of the conduction edge, three of 13 from there to 0.7, and seven of nine at +1 within 0.6, but none of 13 deeper forms. With electrons kept at the defect, 39 levels moved by 0.05 eV (root mean square; 4% of that gap), and 81 formation energies by 0.06, but 20 others, in which more than five atoms move over 0.5 Å, by 0.18 (15%). At the same structures, 16 r²SCAN levels differed in VASP by 0.04 eV, and 40 formation energies by 0.07 (root mean squares; 3 and 5% of the gap). From each method's conduction edge, 29 levels lay on average 0.57 eV higher in r²SCAN than in the RPA with G₀W₀'s edge, and 0.40 higher in HSE06 (19 and 14% of G₀W₀'s gap). DD-PBE0's and HISS's differed from the RPA's by 2 and 5% of it (root mean squares), though their gaps are 17% wider.", "lab_check": "We found no measured thermodynamic level or formation energy of this defect in an amorphous film, so those and their trends with composition are unchecked. HSE06's gap of amorphous InGaZnO₄ is 21% under measured ones, and DD-PBE0's and HISS's are 8 to 9% over.", "cell": {"atoms": "In36 Zn36 O90", "side_Å": 12.82, "film's_density_g/cm³": 6.32}, "site": "cell 1, site 97 (In2Zn), an O that was chosen at random, apart from its cell's others", "that_O_in_the_perfect_film": {"its_metals_(and_how_many_O_each_has)": "Zn at 1.95 Å (4 O), In at 2.05 Å (5 O), In at 2.11 Å (6 O)", "Bader_charge_e": -1.28, "electron's_potential_energy_over_the_mean_at_O_eV": 0.05}, "cell's_gap_eV": {"r²SCAN": 1.0, "HSE06": 2.09, "DD-PBE0": 2.76, "HISS": 2.97, "HSE06, relaxed": 2.17}, "calculated_static_permittivity_in_the_correction": 14.6, "charges": [{"charge": "+2", "starting_structures": "31, of which 1 went to another place or bonding", "hydrogen_is": "one H on metal and a hydroxyl", "hydrogen": [{"nearest_O_Å": 2.717, "its_metals": "In at 1.85 Å (4 O), Zn at 1.86 Å (4 O)", "other_H_Å": 3.56, "Bader_charge_e": -0.45}, {"nearest_O_Å": 1.01, "next_O_Å": 1.59, "between_those_O_Å": 2.58, "nearest_O's_metals": "Zn at 1.99 Å (4 O), In at 2.19 Å (4 O), In at 2.35 Å (6 O)", "other_H_Å": 3.56, "Bader_charge_e": 0.62}], "from_the_chosen_site_Å": 2.12, "film's_change": {"furthest_move": "O by 0.81 Å", "move_over_0.5_Å": "2 O", "bonds_broken": "2 In–O and 2 Zn–O", "bonds_made": "2 In–O and 2 Zn–O"}, "atoms_within_3.5_Å_xyz": "In -1.09 -0.68 -0.67; O 0.94 -1.38 -0.22; H -1.11 1.17 -0.75; H 1.11 -1.17 0.75; O -1.43 -1.30 1.28; Zn 2.30 -0.34 -1.24; O 1.95 1.53 -1.27; O 0.47 2.93 0.59; O 1.66 -1.19 2.25; O -0.70 -2.03 -2.29; In 0.30 3.00 -1.57; Zn 2.39 2.45 0.58; O -1.09 1.25 3.08; Zn -1.10 2.71 1.92", "H's_wavenumbers_cm⁻¹": [2798, 1410, 1182, 1101, 822, 528], "formation_energy_eV": {"r²SCAN": 1.82, "HSE06": 1.84, "DD-PBE0": 2.44, "HISS": 2.67, "HSE06, relaxed": 1.93}, "of_which_the_images'_correction_in_r²SCAN_eV": 0.34, "to_add_for_a_free_energy_eV": {"for its H, against 0.05 bar of H₂": {"100 °C": 0.72}, "note": "Those two gases can't be in equilibrium together. In H₂, water sets a far lower potential for O, which wasn't calculated."}}, {"charge": "+1", "starting_structures": "2, of which 1 gave electrons to the conduction band", "hydrogen_is": "two H on metals", "hydrogen": [{"nearest_O_Å": 2.444, "its_metals": "Zn at 1.71 Å (3 O), Zn at 1.77 Å (4 O)", "other_H_Å": 2.351, "Bader_charge_e": -0.26}, {"nearest_O_Å": 2.708, "its_metals": "In at 1.83 Å (4 O), In at 2.12 Å (5 O)", "other_H_Å": 2.351, "Bader_charge_e": -0.43}], "from_the_chosen_site_Å": 1.01, "film's_change": {"furthest_move": "O by 0.88 Å", "move_over_0.5_Å": "3 O, 1 Zn and 1 In", "bonds_broken": "3 In–O and 5 Zn–O", "bonds_made": "3 In–O and 3 Zn–O"}, "formation_energy_eV": {"r²SCAN": 4.71, "HSE06": 5.1, "DD-PBE0": 5.42, "HISS": 5.9}, "of_which_the_images'_correction_in_r²SCAN_eV": 0.1}, {"charge": "0", "starting_structures": "39", "hydrogen_is": "two H on metals", "hydrogen": [{"nearest_O_Å": 2.668, "its_metals": "Zn at 1.61 Å (3 O), Zn at 1.91 Å (4 O)", "other_H_Å": 2.541, "Bader_charge_e": -0.45}, {"nearest_O_Å": 2.541, "its_metals": "In at 1.80 Å (4 O), In at 2.10 Å (5 O)", "other_H_Å": 2.541, "Bader_charge_e": -0.44}], "from_the_chosen_site_Å": 0.75, "film's_change": {"furthest_move": "O by 0.94 Å", "move_over_0.5_Å": "3 O, 2 Zn and 1 In", "bonds_broken": "3 In–O and 5 Zn–O", "bonds_made": "3 In–O and 3 Zn–O"}, "atoms_within_3.5_Å_xyz": "H -0.70 0.31 1.02; H 0.70 -0.31 -1.02; In 0.18 -1.80 -0.14; Zn -1.56 1.01 -0.15; In 1.32 1.69 -0.96; O 1.54 1.75 1.16; Zn -0.12 1.51 2.39; O -1.98 -1.90 -0.76; O -1.47 0.87 -2.29; O -0.37 -2.32 1.80; O -0.80 2.80 -0.50; O 3.11 0.37 -0.64; O -3.44 0.48 -0.28", "H's_wavenumbers_cm⁻¹": [1572, 1508, 899, 750, 663, 547], "formation_energy_eV": {"r²SCAN": 3.65, "HSE06": 3.44, "DD-PBE0": 3.43, "HISS": 3.62, "HSE06, relaxed": 3.46}, "to_add_for_a_free_energy_eV": {"note": "Those two gases can't be in equilibrium together. In H₂, water sets a far lower potential for O, which wasn't calculated."}}], "level_(+2/0)_from_the_conduction_edge_eV": {"r²SCAN": 0.91, "HSE06": 0.8, "DD-PBE0": 0.5, "HISS": 0.47, "HSE06, relaxed": 0.76}, "stable_charge_at_the_conduction_edge,_before_any_hop": {"r²SCAN": "+2", "HSE06": "+2", "DD-PBE0": "+2", "HISS": "+2", "HSE06, relaxed": "+2"}, "those_methods_agree_on_it": true, "formation_energy_of_this_site's_vacancy_with_no_H,_before_any_settling_elsewhere,_by_charge_eV": {"+2": {"r²SCAN": 2.94, "HSE06": 3.0, "DD-PBE0": 3.62, "HISS": 4.0, "HSE06, relaxed": 3.1}, "0": {"r²SCAN": 3.44, "HSE06": 3.06, "DD-PBE0": 3.08, "HISS": 3.42, "HSE06, relaxed": 3.07}}, "energy_of_filling_it_from_H₂,_for_each_H,_with_electrons_at_the_conduction_edge_eV": {"from charge 0 to 0": {"r²SCAN": 0.11, "HSE06": 0.19, "DD-PBE0": 0.18, "HISS": 0.1, "HSE06, relaxed": 0.19}, "from charge +2 to 0": {"r²SCAN": 0.36, "HSE06": 0.22, "DD-PBE0": -0.09, "HISS": -0.19, "HSE06, relaxed": 0.18}}, "notes": ["At charge +1, in relaxed HSE06, the electrons lie in the conduction band, so there is no value.", "At charge +1, the program warns of gap_may_close in relaxed HSE06.", "At charge +1, relaxing in HSE06 led to another structure, with a move of 1.5 Å, so that has no value.", "At charge 0, the film doesn't go back once the defect is undone, but in r²SCAN stays 0.07 eV over where it began."], "note_on_the_runs": "A run of rough relaxations has up to four, with the time of all and the steps of the longest.", "run_times": ["rough r²SCAN relaxations of a search, in our DFT code, 35 runs (162 to 163 atoms): 46 to 643 s each on 8 vCPUs (AMD EPYC, Intel Xeon).", "relaxations with a learned potential, and not DFT, 2 runs (163 atoms): 5 to 6 s each on one shared H100.", "r²SCAN relaxation and single point, in our DFT code, 5 runs (162 to 163 atoms): 136 to 249 s each on 8 vCPUs (AMD EPYC).", "single points in HSE06, DD-PBE0, HISS, with the search for lower states, in our DFT code, 4 runs (162 to 163 atoms): 35 to 136 s each on one H200.", "HSE06 relaxation and single point, in our DFT code, 4 runs (162 to 163 atoms): 19 to 65 s each on one H200.", "r²SCAN force constants by finite differences, in our DFT code, 3 runs (162 to 163 atoms): 220 to 427 s each on 8 vCPUs (AMD EPYC).", "the molecule O₂ in each method, in our DFT code (2 atoms): 44 s on one H200.", "the molecule H₂ in each method, in our DFT code (2 atoms): 56 s on one H200.", "rough r²SCAN relaxations of a search, in our DFT code (162 atoms): 13 s on one H200.", "r²SCAN relaxation and single point, in our DFT code (162 atoms): 11 s on one H200.", "single points in r²SCAN, HSE06, DD-PBE0, HISS, with the search for lower states, in our DFT code (162 atoms): 113 s on one H200.", "single points in HSE06, with the search for lower states, in our DFT code (162 atoms): 45 s on one H200."]}